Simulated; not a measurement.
{"material": "amorphous SiO₂/largely crystalline HfO₂ with an oxide layer of 50% Bi and 50% Zr", "family": "dipole layers between amorphous silica and largely crystalline hafnia", "design": {"dopant": "Bi", "codopant": "Zr", "share": 50}, "added_cations_1e14_per_cm2": {"Bi": 3.63, "Zr": 3.63}, "method": "Learned potentials made this structure. NEP89 quenched the two films, and PET-MAD relaxed them, and then, with every mass set to 25 u, melted the middle of the stack at 5000 K, held it at 3200 K for 4.5 ps, cooled it to 1400 K in 9 ps and then to 100 K, and relaxed it. r²SCAN at 500 eV (PAW, Γ point, dipole correction) then relaxed it for up to 12 steps, towards 0.12 eV/Å. Atoms tagged 0 stayed where the potentials put them, and those tagged 2 moved as one body. The undoped stacks' and crystalline oxides' values were calculated beforehand in the DFT code, with the same PAW files. A threshold shift is the vacuum step of a blank, which is the same stack with a layer of HfO₂, less this stack's.", "check_against_measurements": "This method missed its check: for six elements, differences between mean shifts were 0.32 V off, where 0.25 was allowed and predicting no change gives 0.44. That supports a large change's direction, and not its size. The other quantities are unchecked. No measured shift was compared for Bi. No measured shift was compared for Zr.", "limits": "There is no silicon channel, gate metal or fixed charge, and the layer was put at the interface by hand. The potentials have no explicit long-range electrostatics. PET-MAD's energies favour large dipoles more than r²SCAN's do, so it probably exaggerates differences between layers. The slab's free faces can set its gap. The melt's height is fixed by an assumed volume for each oxide, which the added thickness mostly repeats.", "note": "This is one small glass. Its step scatters from glass to glass by 0.6 to 1.2 V, depending on the layer, so only the mean of many is a prediction. A state's shares are as the DFT code divides it among the atoms, and another division would give other shares.", "zero_of_the_shifts": "The blank only adds HfO₂ to HfO₂, which should shift nothing, yet its vacuum step lies 0.26 ± 0.05 V from that of the stack with no layer, for an unknown cause. So the zero of these shifts is unsure by about that much, and those from the blank were mostly more negative than the measured ones.", "threshold_shift_of_all_cells_V": {"mean": -0.333, "standard_error": 0.068, "cells": 127, "mean_from_the_stack_with_no_layer": -0.069}, "r2SCAN": {"vacuum_step_hafnia_less_silica_eV": -1.871, "slab_gap_eV": 3.518, "highest_filled_state_shares": {"O": 0.78, "Si": 0.0, "Hf": 0.05, "Zr": 0.01, "Bi": 0.16}, "lowest_empty_state_shares": {"O": 0.39, "Si": 0.0, "Hf": 0.61, "Zr": 0.0, "Bi": 0.0}, "threshold_shift_V": 0.196, "largest_force_left_eV_per_angstrom": 0.229, "dopants": {"Bi": {"effective_coordination_number": 4.01, "oxygen_bond_angstrom": 2.233, "share_of_its_oxygens_on_Si": 0.35, "share_of_its_oxygens_on_Hf": 0.65}, "Zr": {"effective_coordination_number": 5.12, "oxygen_bond_angstrom": 2.071, "share_of_its_oxygens_on_Si": 0.37, "share_of_its_oxygens_on_Hf": 0.63}}, "Si_O_Si_bridges": 41, "oxygens_on_one_Si": 14, "O_O_bonds": 0}, "structure_from_the_learned_potentials": {"cell_angstrom": [10.5, 10.5, 30.0], "elements": "O O O Si O O O Si Si Si O O O O Si O O O O O O O O O O Si Si O O O Si Si O Si O O Si O O O Si Si Si O Si O O Si O O O O O O O O Si O Si O O Si Si O Si O Si Si O Si O O O Hf O O Hf O O Hf O O O Hf O O Hf Hf Hf O O Hf Hf O O O Hf Hf O O O O O O O Hf O Hf Hf Hf O O O O O O O Hf O O Hf O O Hf O Hf O O O Hf Hf O Hf O O O O O O O O Hf Hf O O O O O O Zr Zr O Bi Bi O O Bi O Bi O Zr O O Zr O O", "tags": "1001110110101101100000101001101011100010000010100111001000101100001101112212211111121222211122112122221221111212122211112211211111112121122221211111111111111111111111", "positions_angstrom": [[8.27, 0.461, 12.199], [8.244, 7.063, 5.397], [1.873, 1.411, 7.216], [4.106, 4.335, 13.765], [3.438, 5.246, 12.525], [2.214, 6.228, 10.454], [1.326, 9.439, 7.486], [6.99, 4.029, 10.742], [9.54, 2.812, 9.716], [7.905, 9.722, 8.693], [5.589, 0.586, 12.22], [9.821, 8.393, 6.676], [6.746, 1.709, 14.271], [1.715, 1.563, 12.455], [4.308, 3.884, 6.606], [9.844, 2.636, 13.349], [5.504, 3.49, 10.469], [9.495, 9.501, 9.022], [7.973, 9.884, 5.482], [5.726, 4.216, 5.882], [7.394, 2.097, 5.75], [3.8, 10.243, 7.711], [9.89, 3.702, 17.892], [7.485, 3.846, 7.799], [7.292, 5.364, 9.802], [7.238, 3.66, 6.186], [0.405, 1.994, 6.966], [10.49, 2.2, 10.839], [4.256, 0.822, 14.7], [1.698, 5.361, 7.952], [6.828, 8.36, 13.744], [2.68, 9.256, 8.333], [2.904, 3.773, 10.383], [0.942, 9.382, 14.617], [7.988, 2.781, 10.305], [7.784, 0.582, 7.812], [1.443, 4.853, 6.422], [3.001, 4.612, 5.911], [4.603, 2.911, 13.186], [8.394, 4.509, 5.408], [8.338, 4.94, 8.657], [3.43, 1.327, 7.606], [1.965, 6.646, 8.892], [0.536, 7.417, 8.949], [6.969, 5.284, 13.68], [4.382, 4.26, 8.21], [9.665, 4.396, 9.46], [0.031, 8.687, 8.078], [7.431, 8.528, 7.654], [2.386, 9.664, 9.905], [5.302, 8.363, 14.267], [6.802, 8.756, 12.171], [0.649, 3.451, 6.329], [0.347, 5.81, 5.619], [7.028, 10.014, 10.007], [4.195, 2.248, 6.519], [9.213, 5.822, 5.934], [9.158, 5.789, 7.561], [5.289, 1.477, 13.622], [9.852, 1.128, 6.086], [0.148, 8.073, 15.17], [0.558, 2.706, 12.318], [8.248, 0.815, 6.258], [3.086, 7.684, 8.273], [8.273, 8.459, 6.239], [10.147, 2.132, 8.361], [2.349, 4.884, 11.375], [4.201, 3.366, 9.55], [3.798, 1.894, 9.078], [6.926, 10.292, 11.631], [7.157, 4.582, 12.23], [7.453, 6.838, 13.807], [9.287, 0.918, 22.327], [5.364, 9.754, 23.028], [1.636, 6.084, 16.924], [4.09, 2.612, 24.225], [5.563, 6.075, 22.715], [1.332, 2.364, 20.975], [9.606, 7.72, 21.871], [3.27, 0.825, 16.434], [4.233, 9.177, 17.106], [4.201, 2.722, 16.95], [1.396, 9.457, 20.778], [2.983, 7.637, 23.972], [6.443, 2.447, 20.469], [1.195, 4.288, 22.532], [5.457, 2.542, 22.685], [7.917, 0.875, 23.863], [0.526, 6.284, 22.515], [9.068, 5.807, 16.855], [3.092, 4.255, 14.988], [5.287, 9.441, 18.792], [2.743, 4.29, 23.834], [3.544, 9.592, 24.42], [9.094, 3.675, 22.093], [7.236, 6.848, 21.704], [0.125, 2.486, 22.792], [2.653, 0.807, 20.2], [6.162, 8.023, 23.517], [7.012, 5.862, 24.212], [3.949, 4.195, 22.189], [6.478, 4.26, 22.308], [4.58, 7.329, 19.473], [8.877, 9.396, 23.825], [1.289, 8.232, 23.062], [2.368, 4.077, 20.541], [3.72, 2.534, 20.207], [0.274, 9.304, 18.957], [10.346, 1.651, 17.532], [8.138, 7.496, 23.386], [4.312, 6.209, 16.855], [9.286, 2.545, 24.344], [7.792, 9.352, 14.611], [1.612, 2.62, 24.397], [1.714, 6.046, 24.276], [1.267, 0.629, 22.856], [1.824, 4.275, 18.648], [5.19, 2.532, 18.744], [9.048, 1.706, 19.297], [6.79, 8.072, 18.302], [10.374, 9.725, 22.263], [4.017, 7.665, 22.313], [6.661, 3.921, 17.766], [0.127, 5.639, 18.195], [6.301, 10.432, 24.603], [2.877, 7.741, 16.549], [6.435, 0.642, 18.61], [9.822, 10.082, 17.352], [6.692, 9.337, 20.608], [2.911, 7.916, 20.395], [7.606, 0.73, 20.246], [1.946, 8.136, 18.576], [8.049, 4.188, 23.71], [9.263, 9.684, 20.349], [6.58, 0.813, 22.298], [2.136, 6.186, 21.083], [3.967, 9.681, 20.388], [6.811, 2.627, 24.193], [9.442, 5.921, 23.722], [3.967, 0.815, 22.349], [4.168, 5.903, 24.234], [7.994, 7.788, 20.009], [2.842, 1.011, 23.996], [3.893, 0.781, 18.476], [1.059, 4.255, 12.114], [9.714, 7.547, 18.758], [2.05, 9.669, 15.808], [1.583, 1.885, 16.536], [2.821, 7.248, 14.671], [8.254, 3.953, 16.534], [8.691, 1.159, 14.091], [5.398, 5.27, 14.088], [3.7, 7.884, 13.004], [0.984, 10.341, 11.436], [1.778, 9.193, 13.157], [10.322, 5.295, 20.244], [8.856, 8.242, 16.26], [7.416, 5.888, 19.45], [8.523, 3.962, 19.999], [1.208, 0.64, 18.83], [5.719, 5.997, 18.377], [10.391, 0.05, 14.318], [8.946, 2.038, 16.084], [3.122, 4.501, 16.992], [4.421, 4.561, 18.967], [7.819, 4.435, 14.712]]}, "structure_after_r2SCAN": {"cell_angstrom": [10.5, 10.5, 30.0], "elements": "O O O Si O O O Si Si Si O O O O Si O O O O O O O O O O Si Si O O O Si Si O Si O O Si O O O Si Si Si O Si O O Si O O O O O O O O Si O Si O O Si Si O Si O Si Si O Si O O O Hf O O Hf O O Hf O O O Hf O O Hf Hf Hf O O Hf Hf O O O Hf Hf O O O O O O O Hf O Hf Hf Hf O O O O O O O Hf O O Hf O O Hf O Hf O O O Hf Hf O Hf O O O O O O O O Hf Hf O O O O O O Zr Zr O Bi Bi O O Bi O Bi O Zr O O Zr O O", "tags": "1001110110101101100000101001101011100010000010100111001000101100001101112212211111121222211122112122221221111212122211112211211111112121122221211111111111111111111111", "positions_angstrom": [[8.585, 0.246, 12.139], [8.244, 7.063, 5.397], [1.873, 1.411, 7.216], [4.354, 4.147, 13.583], [3.528, 4.969, 12.407], [2.21, 6.195, 10.465], [1.326, 9.439, 7.486], [7.021, 3.955, 10.726], [9.547, 2.778, 9.723], [7.905, 9.722, 8.693], [5.904, 0.411, 12.251], [9.821, 8.393, 6.676], [7.136, 1.411, 14.328], [1.879, 1.523, 12.331], [4.308, 3.884, 6.606], [10.061, 2.367, 13.467], [5.478, 3.53, 10.501], [9.495, 9.501, 9.022], [7.973, 9.884, 5.482], [5.726, 4.216, 5.882], [7.394, 2.097, 5.75], [3.8, 10.243, 7.711], [10.35, 3.246, 17.777], [7.485, 3.846, 7.799], [7.29, 5.326, 9.819], [7.238, 3.66, 6.186], [0.405, 1.994, 6.966], [10.465, 2.153, 10.865], [4.585, 0.625, 14.625], [1.698, 5.361, 7.952], [7.202, 8.187, 13.703], [2.68, 9.256, 8.333], [2.82, 3.737, 10.268], [1.457, 9.034, 14.558], [7.968, 2.696, 10.233], [7.784, 0.582, 7.812], [1.443, 4.853, 6.422], [3.001, 4.612, 5.911], [5.097, 2.769, 13.162], [8.394, 4.509, 5.408], [8.338, 4.94, 8.657], [3.43, 1.327, 7.606], [1.965, 6.646, 8.892], [0.536, 7.417, 8.949], [7.129, 5.138, 13.634], [4.382, 4.26, 8.21], [9.647, 4.372, 9.479], [0.031, 8.687, 8.078], [7.431, 8.528, 7.654], [2.441, 9.645, 9.906], [5.67, 8.276, 14.19], [7.17, 8.563, 12.121], [0.649, 3.451, 6.329], [0.347, 5.81, 5.619], [7.05, 9.948, 10.013], [4.195, 2.248, 6.519], [9.213, 5.822, 5.934], [9.158, 5.789, 7.561], [5.676, 1.303, 13.636], [9.852, 1.128, 6.086], [0.68, 7.689, 15.039], [0.641, 2.594, 12.302], [8.248, 0.815, 6.258], [3.086, 7.684, 8.273], [8.273, 8.459, 6.239], [10.147, 2.132, 8.361], [2.327, 4.803, 11.334], [4.193, 3.366, 9.543], [3.798, 1.894, 9.078], [7.193, 10.12, 11.624], [7.421, 4.404, 12.219], [7.758, 6.637, 13.793], [10.053, 0.324, 22.138], [6.129, 9.161, 22.839], [2.163, 5.577, 16.781], [4.855, 2.018, 24.036], [6.328, 5.482, 22.526], [2.102, 1.778, 20.769], [10.372, 7.162, 21.705], [3.652, 0.528, 16.355], [4.921, 8.415, 16.987], [4.778, 2.29, 16.856], [2.067, 8.944, 20.546], [3.749, 7.044, 23.783], [7.098, 1.837, 20.316], [1.961, 3.694, 22.343], [6.222, 1.948, 22.496], [8.683, 0.282, 23.674], [1.291, 5.691, 22.326], [9.682, 5.312, 16.558], [3.427, 3.887, 14.846], [5.952, 8.866, 18.581], [3.509, 3.697, 23.646], [4.31, 8.999, 24.231], [9.873, 3.09, 21.915], [8.001, 6.233, 21.503], [0.89, 1.892, 22.603], [3.324, 0.232, 19.956], [6.928, 7.43, 23.328], [7.777, 5.269, 24.023], [4.715, 3.602, 22.0], [7.243, 3.667, 22.119], [5.256, 6.776, 19.327], [9.643, 8.803, 23.636], [2.054, 7.639, 22.873], [3.208, 3.498, 20.344], [4.458, 1.892, 19.998], [0.922, 8.8, 18.725], [10.857, 1.198, 17.441], [8.904, 6.903, 23.198], [4.822, 5.58, 16.718], [10.051, 1.951, 24.156], [8.24, 9.117, 14.543], [2.378, 2.027, 24.208], [2.479, 5.453, 24.087], [2.033, 0.036, 22.668], [2.367, 3.786, 18.572], [5.905, 1.925, 18.549], [9.764, 1.156, 19.212], [7.478, 7.543, 18.115], [11.14, 9.132, 22.074], [4.782, 7.072, 22.124], [7.269, 3.34, 17.64], [0.679, 5.132, 18.028], [7.066, 9.838, 24.414], [3.464, 7.195, 16.416], [7.128, 0.085, 18.446], [10.363, 9.628, 17.206], [7.372, 8.739, 20.466], [3.587, 7.367, 20.225], [8.291, 0.135, 20.09], [2.581, 7.578, 18.432], [8.815, 3.595, 23.521], [9.939, 9.092, 20.139], [7.346, 0.22, 22.109], [2.854, 5.598, 20.887], [4.632, 9.125, 20.172], [7.576, 2.034, 24.004], [10.207, 5.328, 23.534], [4.732, 0.222, 22.16], [4.934, 5.31, 24.045], [8.668, 7.211, 19.806], [3.608, 0.418, 23.807], [4.585, 0.192, 18.205], [1.062, 4.176, 12.122], [10.319, 7.078, 18.4], [2.554, 9.305, 15.772], [2.115, 1.774, 16.482], [3.283, 6.899, 14.517], [8.757, 3.512, 16.285], [9.033, 0.694, 14.097], [5.518, 5.299, 13.76], [4.158, 7.63, 12.88], [1.186, 10.176, 11.558], [2.296, 8.973, 13.093], [10.785, 4.941, 20.068], [9.384, 7.695, 16.133], [8.043, 5.354, 19.172], [9.122, 3.48, 19.868], [1.934, 0.094, 18.49], [6.262, 5.401, 18.207], [10.871, -0.313, 14.226], [9.42, 1.575, 16.03], [3.55, 3.918, 16.83], [5.021, 4.028, 18.969], [7.683, 4.273, 14.837]]}, "run_times": ["melt and quench of 2 cells with the learned potential PET-MAD, 64 runs (166 atoms): 2,964 to 5,564 s each on 4 vCPUs (AMD EPYC).", "r²SCAN relaxation, 128 runs (166 atoms): 110 to 725 s each on 16 vCPUs (AMD EPYC, Intel Xeon).", "HSE06 single point, 4 runs (166 atoms): 494 to 808 s each on 16 vCPUs (AMD EPYC, Intel Xeon)."]}